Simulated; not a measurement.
{"formula": "TlBe2F5", "space_group": "C2/c", "property": "band gap", "method": {"name": "HSE06, without phonons or spin–orbit coupling, but for the values that name the coupling", "program": "dft", "known_error": "In our tests on ten halides of Tl or Pb, HSE06 without spin–orbit coupling missed the measured gap by 0.3 eV on average, either way."}, "notes": ["HSE06's band edges were sought on its k-mesh, at points where the ground state's bands lie at or near their edges, and where its own levels pointed to a narrower gap. So a place that symmetry doesn't fix is usually taken from those bands, and is only rough.", "The change that spin–orbit coupling makes to the gap is from HSE06 made self-consistent with it.", "In our tests on five halides of Tl or Pb, HSE06's gap with the coupling was 0.4 to 1.0 eV narrower than the measured one.", "Coordinates of k are in the reciprocal axes of the conventional cell."], "values": {"band_gap_eV": 5.95, "gap_type": "indirect", "valence_top_at": "near k = (1, 0.33, 0)", "conduction_bottom_at": "Γ", "least_direct_gap_eV": 6.81, "least_direct_gap_at": "zone-boundary point k = (0.5, 0.5, 0)", "band_gap_with_spin_orbit_eV": 5.76, "least_direct_gap_with_spin_orbit_eV": 6.43}, "structure": {"cell": {"a": 8.053, "b": 4.634, "c": 12.253, "beta": 91.19}, "sites": [["Tl", "4a", 0, 0, 0], ["Be", "8f", 0.1675, 0.4791, 0.2034], ["F", "4e", 0, 0.5907, 0.25], ["F", "8f", 0.1701, 0.4948, 0.5815], ["F", "8f", 0.1892, 0.1564, 0.2398]], "relaxed_in": "r²SCAN", "starting_structure": "a calculated one from the Materials Project"}, "ground_state": {"method": "r²SCAN", "program": "dft", "energy_above_hull_meV_per_atom": 3, "band_gap_eV": 5.14, "band_gap_with_spin_orbit_eV": 4.93, "magnetic_order": "none"}, "notes_on_the_results": {"notes": ["The remaining notes are on the crystal's structure and ground state.", "The crystal's relaxation began in space group P2/c with 32 atoms in the primitive cell, and ended within 0.03 Å of the higher symmetry of space group C2/c."]}, "run_times": {"this_property": ["HSE06 single point with band energies (16 atoms, 30 k-points, bands at 5 k-points): 17 s on 16 vCPUs (AMD EPYC).", "HSE06 single point (16 atoms, 24 k-points): 13 s on 16 vCPUs (AMD EPYC).", "HSE06+SOC single point (16 atoms, 24 k-points): 53 s on 16 vCPUs (AMD EPYC).", "Together these used 22 vCPU-minutes."]}}